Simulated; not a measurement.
{"formula": "CeZnSi", "space_group": "P-6m2", "property": "electric field gradients and quadrupole couplings", "method": {"name": "r²SCAN", "program": "dft", "known_error": "In our tests on 74 crystals, none a known magnet or with a U, 83 quadrupole couplings lay typically 10% from the measured ones, but small ones can be far off, and in four salts with nearly degenerate d orbitals Fe's Mössbauer splittings were mostly 1.6 to 3 times too large."}, "notes": ["The gradients are for atoms at rest. Vzz is the tensor's principal value of largest size. A coupling is the size of eQVzz/h, for the isotope's tabulated quadrupole moment Q (Stone, IAEA, INDC(NDS)-0833, 2021).", "Spin–orbit coupling is left out, which can move the gradients at and beside Ce. In our tests it moved some heavy elements' by next to nothing, and Bi's in Bi₂Se₃ by over half.", "The gradients are those of the magnetic state, whose order, uneven filling of the orbitals or slight distortion can give a site a gradient or an asymmetry that the structure's symmetry forbids. Where it makes a site's atoms differ, the largest is given. An NQR line leaves out the hyperfine field of that order, which would split it.", "The remaining notes are on the crystal's structure and ground state.", "r²SCAN leaves the 4f electron of trivalent Ce at the Fermi level, which can make an insulator a metal. A partly filled 4f shell has several states in r²SCAN, and a calculation can end in one that is up to 0.1 eV per atom above the lowest.", "r²SCAN can give a metal moments that are too large, or that the real one lacks, and can choose the wrong order."], "caution": "Some of these results are doubtful; see the notes after them.", "structure": {"cell": {"a": 4.169, "c": 4.301}, "sites": [["Ce", "1a", 0, 0, 0], ["Zn", "1d", "1/3", "2/3", 0.5], ["Si", "1f", "2/3", "1/3", 0.5]], "relaxed_in": "r²SCAN", "starting_structure": "a calculated one from the Materials Project"}, "values": {"sites": {"Ce": {"Vzz_1e21_V_per_m2": null}, "Zn": {"Vzz_1e21_V_per_m2": 2.57, "asymmetry": 0.07, "Vzz_axis": "along c", "isotope": "67Zn", "quadrupole_coupling_size_MHz": 7.58, "highest_NQR_line_MHz": 2.27}, "Si": {"Vzz_1e21_V_per_m2": -0.99, "asymmetry": 0.14}}}, "ground_state": {"method": "r²SCAN", "program": "dft", "energy_above_hull_meV_per_atom": 18, "magnetic_order": "antiferromagnetic", "kind_of_order_is_decided_in_this_method": false}, "notes_on_the_results": {"notes": ["In 10²¹ V/m², Vzz comes out as +3.71 (asymmetry 0.15) at Ce. That isn't given as a value, since the f shell may be partly filled, and this calculation can't be relied on for which of its orbitals are filled.", "At Si, a coarser mesh of k-points may change the gradient by up to a quarter, or by 0.04 × 10²¹ V/m² where it is small.", "The remaining notes are on the crystal's structure and ground state.", "The crystal lies 18 meV per atom above another structure of this formula, one from our own calculations in space group P6_3/mmc.", "The magnetic order is undecided, since the states that were compared may fill their orbitals differently."]}, "run_times": {"this_property": ["r²SCAN single point with electric field gradients, 2 runs (12 atoms, spin-polarised): 1.8 min (360 k-points) and 4.0 min (756 k-points) on 16 vCPUs (Intel Xeon)."]}}